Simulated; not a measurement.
{"series": "an adatom's exchange into the top layer, as the dopant changes (its sublattice: cation sites; crystal: GaSb; face: (110); cover: none)", "what_changes": "the dopant", "about": "These values are gathered from the members' own records, and the series may have further members that aren't given here. A pair of members is compared in the methods that have both. The methods disagree on it if two put it in opposite orders, each by more than any stated margin, and it's otherwise too close to tell if one is within that margin. Signs are counted likewise. A percentage is null where the mean size is within the margin. Agreement between methods doesn't show that they're right.", "quantities": [{"quantity": "the barrier from the lowest earlier minimum on the surface to the saddle, in eV", "methods_and_checks": ["Plane-wave PAW DFT on slabs in the DFT code, with no zero-point terms. A learned potential proposed the structures, r²SCAN+rVV10 converged them, and any other method is a single point on those. This sort of step hasn't been checked against measurements. Where 17 of our saddles' energies from the gas were set against experiments, mostly for small molecules on silicon and metals, r²SCAN+rVV10 was off by 0.38 eV on average (70% of their mean size), and too low in 16. On the same structures the error was 0.30 eV (55%) in rev-vdW-DF2, 0.28 eV (51%) in RPBE. RPBE has no dispersion term, so can put a state that dispersion binds, as it does a large adsorbed molecule, far too high. The methods' agreement is therefore also counted without it."], "members": [{"member": "Al", "note": "Its own record lists a doubt. ", "r²SCAN+rVV10": 0.76, "HSE06-D3(BJ)": 0.77, "rev-vdW-DF2": 0.57, "RPBE": 0.57}, {"member": "Be", "r²SCAN+rVV10": 0.2, "HSE06-D3(BJ)": 0.19, "rev-vdW-DF2": 0.11, "RPBE": 0.08}, {"member": "In", "r²SCAN+rVV10": 1.03, "HSE06-D3(BJ)": 1.09, "rev-vdW-DF2": 0.82, "RPBE": 0.92}, {"member": "Mg", "r²SCAN+rVV10": 0.85, "HSE06-D3(BJ)": 0.78, "rev-vdW-DF2": 0.68, "RPBE": 0.63}, {"member": "Si", "r²SCAN+rVV10": 0.91, "HSE06-D3(BJ)": 1.06, "rev-vdW-DF2": 0.69, "RPBE": 0.61}, {"member": "Sn", "r²SCAN+rVV10": 1.05, "HSE06-D3(BJ)": 0.99, "rev-vdW-DF2": 0.85, "RPBE": 0.95}, {"member": "Zn", "r²SCAN+rVV10": 0.89, "HSE06-D3(BJ)": 0.94, "rev-vdW-DF2": 0.8, "RPBE": 0.83}], "agreement": {"margin": 0.03, "all methods but RPBE": {"on_each_member's_sign": {"agree": 7, "disagree": 0}, "on_each_pair's_order": {"agree": 14, "disagree": 2, "too_close_to_tell": 5}}, "all methods": {"on_each_member's_sign": {"agree": 7, "disagree": 0}, "on_each_pair's_order": {"agree": 14, "disagree": 2, "too_close_to_tell": 5}}, "HSE06-D3(BJ) against r²SCAN+rVV10": {"on_each_member's_sign": {"agree": 7, "disagree": 0}, "on_each_pair's_order": {"agree": 16, "disagree": 1, "too_close_to_tell": 4}, "mean_difference": 0.0186, "mean_absolute_difference_as_percent_of_the_mean_size": 7.2, "mean_absolute_difference_in_changes_between_members_as_percent_of_their_mean_size": 30.5}, "rev-vdW-DF2 against r²SCAN+rVV10": {"on_each_member's_sign": {"agree": 7, "disagree": 0}, "on_each_pair's_order": {"agree": 17, "disagree": 0, "too_close_to_tell": 4}, "mean_difference": -0.167, "mean_absolute_difference_as_percent_of_the_mean_size": 20.6, "mean_absolute_difference_in_changes_between_members_as_percent_of_their_mean_size": 21.0}, "RPBE against r²SCAN+rVV10": {"on_each_member's_sign": {"agree": 7, "disagree": 0}, "on_each_pair's_order": {"agree": 18, "disagree": 0, "too_close_to_tell": 3}, "mean_difference": -0.157, "mean_absolute_difference_as_percent_of_the_mean_size": 19.3, "mean_absolute_difference_in_changes_between_members_as_percent_of_their_mean_size": 33.0}}}, {"quantity": "the largest rise on the whole way from the reactants to the products, any desorption included, in eV", "methods_and_checks": ["Plane-wave PAW DFT on slabs in the DFT code, with no zero-point terms. A learned potential proposed the structures, r²SCAN+rVV10 converged them, and any other method is a single point on those. This sort of step hasn't been checked against measurements. Where 17 of our saddles' energies from the gas were set against experiments, mostly for small molecules on silicon and metals, r²SCAN+rVV10 was off by 0.38 eV on average (70% of their mean size), and too low in 16. On the same structures the error was 0.30 eV (55%) in rev-vdW-DF2, 0.28 eV (51%) in RPBE. RPBE has no dispersion term, so can put a state that dispersion binds, as it does a large adsorbed molecule, far too high. The methods' agreement is therefore also counted without it."], "members": [{"member": "Al", "note": "Its own record lists a doubt. ", "r²SCAN+rVV10": 0.76, "HSE06-D3(BJ)": 0.77, "rev-vdW-DF2": 0.57, "RPBE": 0.57}, {"member": "Be", "r²SCAN+rVV10": 0.2, "HSE06-D3(BJ)": 0.19, "rev-vdW-DF2": 0.11, "RPBE": 0.08}, {"member": "In", "r²SCAN+rVV10": 1.03, "HSE06-D3(BJ)": 1.09, "rev-vdW-DF2": 0.82, "RPBE": 0.92}, {"member": "Mg", "r²SCAN+rVV10": 0.85, "HSE06-D3(BJ)": 0.78, "rev-vdW-DF2": 0.68, "RPBE": 0.63}, {"member": "Si", "r²SCAN+rVV10": 0.91, "HSE06-D3(BJ)": 1.06, "rev-vdW-DF2": 0.69, "RPBE": 0.61}, {"member": "Sn", "r²SCAN+rVV10": 1.05, "HSE06-D3(BJ)": 0.99, "rev-vdW-DF2": 0.85, "RPBE": 0.95}, {"member": "Zn", "r²SCAN+rVV10": 0.89, "HSE06-D3(BJ)": 0.94, "rev-vdW-DF2": 0.8, "RPBE": 0.83}], "agreement": {"margin": 0.03, "all methods but RPBE": {"on_each_member's_sign": {"agree": 7, "disagree": 0}, "on_each_pair's_order": {"agree": 14, "disagree": 2, "too_close_to_tell": 5}}, "all methods": {"on_each_member's_sign": {"agree": 7, "disagree": 0}, "on_each_pair's_order": {"agree": 14, "disagree": 2, "too_close_to_tell": 5}}, "HSE06-D3(BJ) against r²SCAN+rVV10": {"on_each_member's_sign": {"agree": 7, "disagree": 0}, "on_each_pair's_order": {"agree": 16, "disagree": 1, "too_close_to_tell": 4}, "mean_difference": 0.0186, "mean_absolute_difference_as_percent_of_the_mean_size": 7.2, "mean_absolute_difference_in_changes_between_members_as_percent_of_their_mean_size": 30.5}, "rev-vdW-DF2 against r²SCAN+rVV10": {"on_each_member's_sign": {"agree": 7, "disagree": 0}, "on_each_pair's_order": {"agree": 17, "disagree": 0, "too_close_to_tell": 4}, "mean_difference": -0.167, "mean_absolute_difference_as_percent_of_the_mean_size": 20.6, "mean_absolute_difference_in_changes_between_members_as_percent_of_their_mean_size": 21.0}, "RPBE against r²SCAN+rVV10": {"on_each_member's_sign": {"agree": 7, "disagree": 0}, "on_each_pair's_order": {"agree": 18, "disagree": 0, "too_close_to_tell": 3}, "mean_difference": -0.157, "mean_absolute_difference_as_percent_of_the_mean_size": 19.3, "mean_absolute_difference_in_changes_between_members_as_percent_of_their_mean_size": 33.0}}}, {"quantity": "the reaction energy, in eV", "methods_and_checks": ["Plane-wave PAW DFT on slabs in the DFT code, with no zero-point terms. A learned potential proposed the structures, r²SCAN+rVV10 converged them, and any other method is a single point on those. This sort of step hasn't been checked against measurements. Where 17 of our saddles' energies from the gas were set against experiments, mostly for small molecules on silicon and metals, r²SCAN+rVV10 was off by 0.38 eV on average (70% of their mean size), and too low in 16. On the same structures the error was 0.30 eV (55%) in rev-vdW-DF2, 0.28 eV (51%) in RPBE. RPBE has no dispersion term, so can put a state that dispersion binds, as it does a large adsorbed molecule, far too high. The methods' agreement is therefore also counted without it."], "members": [{"member": "Al", "note": "Its own record lists a doubt. ", "r²SCAN+rVV10": -0.35, "HSE06-D3(BJ)": -0.38, "rev-vdW-DF2": -0.37, "RPBE": -0.42}, {"member": "Be", "r²SCAN+rVV10": -0.85, "HSE06-D3(BJ)": -0.92, "rev-vdW-DF2": -0.95, "RPBE": -0.95}, {"member": "In", "r²SCAN+rVV10": 0.3, "HSE06-D3(BJ)": 0.3, "rev-vdW-DF2": 0.26, "RPBE": 0.33}, {"member": "Mg", "r²SCAN+rVV10": -0.29, "HSE06-D3(BJ)": -0.31, "rev-vdW-DF2": -0.28, "RPBE": -0.26}, {"member": "Si", "r²SCAN+rVV10": -0.68, "HSE06-D3(BJ)": -0.71, "rev-vdW-DF2": -0.76, "RPBE": -0.8}, {"member": "Sn", "r²SCAN+rVV10": -0.1, "HSE06-D3(BJ)": -0.13, "rev-vdW-DF2": -0.19, "RPBE": -0.16}, {"member": "Zn", "r²SCAN+rVV10": -0.2, "HSE06-D3(BJ)": -0.2, "rev-vdW-DF2": -0.18, "RPBE": -0.17}], "agreement": {"margin": 0.03, "all methods but RPBE": {"on_each_member's_sign": {"agree": 7, "disagree": 0}, "on_each_pair's_order": {"agree": 20, "disagree": 0, "too_close_to_tell": 1}}, "all methods": {"on_each_member's_sign": {"agree": 7, "disagree": 0}, "on_each_pair's_order": {"agree": 20, "disagree": 0, "too_close_to_tell": 1}}, "HSE06-D3(BJ) against r²SCAN+rVV10": {"on_each_member's_sign": {"agree": 7, "disagree": 0}, "on_each_pair's_order": {"agree": 21, "disagree": 0}, "mean_difference": -0.0257, "mean_absolute_difference_as_percent_of_the_mean_size": 6.5, "mean_absolute_difference_in_changes_between_members_as_percent_of_their_mean_size": 5.9}, "rev-vdW-DF2 against r²SCAN+rVV10": {"on_each_member's_sign": {"agree": 7, "disagree": 0}, "on_each_pair's_order": {"agree": 20, "disagree": 0, "too_close_to_tell": 1}, "mean_difference": -0.0429, "mean_absolute_difference_as_percent_of_the_mean_size": 13.0, "mean_absolute_difference_in_changes_between_members_as_percent_of_their_mean_size": 13.0}, "RPBE against r²SCAN+rVV10": {"on_each_member's_sign": {"agree": 7, "disagree": 0}, "on_each_pair's_order": {"agree": 20, "disagree": 0, "too_close_to_tell": 1}, "mean_difference": -0.0371, "mean_absolute_difference_as_percent_of_the_mean_size": 15.9, "mean_absolute_difference_in_changes_between_members_as_percent_of_their_mean_size": 17.0}}}]}